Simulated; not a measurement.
{"formula": "SrBeGeO4", "space_group": "I-4", "property": "refractive index and optical absorption", "method": {"name": "r²SCAN by independent particles, moved to HSE06's gap, without excitons, local fields, phonons or spin–orbit coupling", "program": "dft", "known_error": "In our tests on 54 crystals with direct gaps over 1.2 eV, it missed the refractive index measured below the gap by 3% on average, while Abbe numbers were about a quarter too high, and absorption near the edge was often only half the measured."}, "notes": ["The onsets share the error of HSE06's gap. In our tests on 19 crystals other than halides to which it gave over 6 eV, HSE06 missed the measured gap, mostly an edge of absorption, by 0.65 eV on average, and was usually too narrow.", "The remaining notes are on the crystal's structure and ground state.", "The gap in r²SCAN is typically 20 to 30% too narrow, by our tests."], "values": {"refractive_index_at_long_wavelengths": 1.68, "electronic_permittivity": 2.82, "refractive_index_at_589_nm": 1.69, "refractive_index_at_589_nm_by_polarisation": {"across c": 1.7, "along c": 1.69}, "birefringence_at_long_wavelengths": 0.013, "birefringence_at_589_nm": 0.013, "abbe_number": 59, "onset_of_direct_absorption_at_1_per_μm_eV": 6.3, "onset_above_band_gap_eV": 0.11, "onset_of_direct_absorption_at_10_per_μm_eV": 7.01, "direct_absorption_at_589_nm_per_μm": 0, "efficiency_of_an_ideal_solar_cell_0.5_μm_thick_by_direct_absorption_percent": 0.0}, "structure": {"cell": {"a": 5.146, "c": 7.005}, "sites": [["Sr", "2a", 0, 0, 0], ["Be", "2c", 0, 0.5, 0.25], ["Ge", "2b", 0, 0, 0.5], ["O", "8g", 0.1287, 0.2521, 0.361]], "relaxed_in": "r²SCAN", "starting_structure": "a calculated one from the Alexandria database"}, "ground_state": {"method": "r²SCAN", "program": "dft", "energy_above_hull_meV_per_atom": 18, "magnetic_order": "none"}, "notes_on_the_results": {"notes": ["Every transition is moved up by 1.13 eV, which makes the least direct gap 6.24 eV, as in HSE06. The band gap in HSE06 is 6.20 eV, and without phonons nothing is absorbed between the two.", "The transition across r²SCAN's least direct gap, at Γ, is allowed: its Kane energy 2|p|²/m is 1.49 eV, as a mean over polarisations (2.2 across c and 0.00 along c). That is summed over the 2 transitions within about 0.03 eV of the lowest.", "The polarisations' onsets lie close together: their spread, from where one reaches 1 per μm to where all do, is 0.07 eV.", "Up to 13 eV, the mean ε₂, smoothed by 0.1 eV, has peaks of 2.6 at 8.5 eV, 2.7 at 9.1 eV, 3.6 at 10.4 eV and 2.8 at 11.3 eV."]}, "run_times": {"this_property": ["HSE06 single point with band energies (7 atoms, 4×4×4 k-mesh, bands at 1 k-point): 9 s on 16 vCPUs (Intel Xeon).", "r²SCAN single point with independent-particle optics (7 atoms, 192 k-points, 48-point k-mesh for the optics, 51 bands, k·p interpolation between the k-points): 21 s on 4 vCPUs (Intel Xeon).", "r²SCAN single point with independent-particle optics (7 atoms, 192 k-points, 1 k-point for the optics, 19 empty bands): 9 s on 4 vCPUs (Intel Xeon).", "Together these used 4.4 vCPU-minutes."]}}